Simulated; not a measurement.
{"formula": "RbScAu2Sb2", "space_group": "P-3m1", "property": "optical response and colour of a metal", "method": {"name": "r²SCAN+rVV10", "program": "dft", "known_error": "In our tests on 21 metals, its reflectance near 633 nm missed the measured one by 4 percentage points in the median, but by 19 to 28 in copper, TiN and AuAl₂, and in an earlier test by 38 in VN."}, "notes": ["The spectrum is that of independent particles, without local fields or spin–orbit coupling. The free electrons' damping isn't calculated, but taken as 0.1 eV. The transitions between bands are smeared by 0.1 eV, and their lifetimes, which would smooth peaks and dips, are left out.", "A reflectance is a flat surface's at normal incidence, and the colour is that of its mirror reflection in daylight. They and ε are means over polarisations. The film is free-standing and has that mean ε, and the sunlight is AM1.5G. The sphere is far smaller than the wavelength, and a value for a range is a mean over photon energy. The dip is the lowest clear local minimum from 390 to 750 nm, and its place is only rough.", "r²SCAN+rVV10 puts the filled d bands of Au too high, so any transitions from them begin too low, in a true metal by some tenths of an eV.", "The lowest plasmon is taken as the first energy at which ε₁ rises through zero with an ε₂ under 2, or under 5 if that zero is sharp. The strongest peak of energy loss can lie far higher. Over 8 eV ε₁ often grazes zero, so the plasmon can be many eV wide, and another zero could have counted. Its energy hasn't been tested against measurement."], "values": {"unscreened_plasma_energy_of_free_electrons_eV": 2.49, "least_unscreened_plasma_energy_over_polarisations_eV": 0.36, "polarisation_of_plasmon_and_onset": "across c", "lowest_plasmon_eV": 11.34, "interband_onset_eV": null, "reflectance_percent": {"450 nm": 36, "550 nm": 49, "633 nm": 47, "650 nm": 45}, "permittivity_at_633_nm": {"ε1": 15, "ε2": 18}, "dip_in_reflectance": {"wavelength_nm": 410, "reflectance_percent": 31}, "interband_ε2": {"0.5 eV": 16, "0.75 eV": 4.4, "1 eV": 5.0, "1.25 eV": 9.0, "1.5 eV": 10, "2 eV": 20, "3 eV": 7.7, "5 eV": 8.1}, "colour_CIELAB": {"L*": 74, "a*": -2, "b*": 13, "C*": 14}, "sunlight_absorbed_by_an_opaque_piece_percent": 59, "daylight_through_a_10_nm_film_percent": 28, "width_of_hyperbolic_range_eV": 0.08, "absorption_of_a_small_sphere_in_water_um2_per_um3": {"400 to 700 nm": 15, "700 to 1350 nm": 4.0}, "mean_interband_ε2_from_800_to_2500_nm": 8.0}, "structure": {"cell": {"a": 4.554, "c": 9.119}, "sites": [["Rb", "1a", 0, 0, 0], ["Sc", "1b", 0, 0, 0.5], ["Au", "2d", "1/3", "2/3", 0.3511], ["Sb", "2d", "1/3", "2/3", 0.7189]], "relaxed_in": "r²SCAN+rVV10", "starting_structure": "a calculated one from the Alexandria database"}, "ground_state": {"method": "r²SCAN+rVV10", "program": "dft", "energy_above_hull_meV_per_atom": 0, "magnetic_order": "none"}, "notes_on_the_results": {"notes": ["The free electrons' plasma energy is 2.49 eV (3.0 across c and 0.4 along c). The plasmon is given for light polarised across c, where the crystal conducts best. That polarisation's ε₁ first rises through zero at 0.83 eV, but with an ε₂ of 6.5 that is too damped to count as a plasmon. The lowest zero that is sharp, or has little loss, is the plasmon at 11.34 eV.", "Up to 8 eV, the mean ε₂ of the transitions between bands has local peaks of 16 at 0.6 eV, 21 at 2.1 eV, 12 at 3.7 eV and 6.3 at 6.2 eV. For light polarised across c, the ε₂ of the transitions between bands is already over 1 at 0.3 eV, the lowest energy that is looked at, so no onset is given. A clear window, in which it stays under 1 just above the plasmon, is looked for only where the plasmon lies under 5 eV.", "At 633 nm, depending on the polarisation, it reflects 50% across c and 42% along c, a contrast of 8 points.", "Between 0.5 and 5 eV, a small sphere of it in water absorbs with its most prominent peak at 0.80 eV, where its cross-section for each volume is 7.9 μm² per μm³ and ε is −1.8 + 6.9i for the polarisation that absorbs most. By 5 eV that cross-section has risen further, to 57. The sphere's plasmon needs ε₁ near −3.5 and a small ε₂.", "From 0.3 eV, the lowest energy that is looked at, to 0.38 eV the crystal is hyperbolic: ε₁ is negative for one polarisation and positive for another, and in both larger in size than ε₂. The loss matters least at 0.30 eV, where ε is −62 + 32i across c and 12 + 0.56i along c. Its upper end is set by the negative ε₁, and just beyond it ε is −22 + 23i across c."]}, "run_times": {"this_property": ["r²SCAN+rVV10 single point with independent-particle optics (6 atoms, 450 k-points, 96 bands, k·p interpolation between the k-points): 73 s on 4 vCPUs (Intel Xeon)."]}}